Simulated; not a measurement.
{"formula": "ZnP2", "space_group": "P2_1/c", "property": "self-trapping of a carrier as a small polaron", "of": {"carrier": "hole"}, "method": {"name": "r²SCAN supercell at one k-point, searched from several distortions in PBEsol, with the carrier's self-interaction avoided by taking its energy from an orbital of the distorted, neutral cell and its forces from a run with a twentieth of it", "program": "VASP 6.6.1, with our DFT code for the permittivities", "known_error": "In 34 cases in oxides and halides, of which only three were free holes, it agreed with measurement on whether a carrier traps itself."}, "notes": ["Only a few of the crystal's bonds and sites were distorted, so a trap elsewhere isn't ruled out."], "caution": "Some of these results are doubtful; see the notes after them.", "structure": {"cell": {"a": 8.811, "b": 7.264, "c": 7.533, "beta": 102.34}, "sites": [["Zn", "4e", 0.082, 0.2471, 0.3945], ["Zn", "4e", 0.3923, 0.5962, 0.2243], ["P", "4e", 0.0766, 0.744, 0.8948], ["P", "4e", 0.2351, 0.5191, 0.44], ["P", "4e", 0.242, 0.5157, 0.9282], ["P", "4e", 0.3756, 0.573, 0.7165]], "relaxed_in": "r²SCAN", "starting_structure": "a calculated one from the Materials Project"}, "values": {"trapping_energy_eV": 0.0}, "ground_state": {"method": "r²SCAN", "program": "our DFT code", "energy_above_hull_meV_per_atom": 0, "magnetic_order": "none"}, "notes_on_the_results": {"notes": ["The supercell has 48 atoms, and its images lie 10.3 Å apart. In that cell, at one mean-value k-point, away from Γ, VASP relaxed seven starting distortions with PBEsol, in which none bound the hole, and then the likeliest of them with r²SCAN. In r²SCAN, at that k-point, the undistorted cell's highest filled orbital is 67% on P and 33% on Zn, counting only what lies within spheres about the atoms.", "No self-trapped hole was found. From the likeliest starting structure it spread too far to count as localised in both functionals, even when the forces that it exerts on the atoms were artificially increased. So the trapping energy is given as 0. A large polaron, wider than the cell, isn't ruled out.", "A starting distortion around a single atom was calculated for P and Zn. A lower state may have been missed, since the starting structures covered one of the two sites of Zn and two of the four sites of P. The valence-band top is mixed with Zn's 3d levels, which r²SCAN puts too high. That favours a free hole, so a hole that would trap itself may have been missed.", "Another form of this crystal is 1 meV per atom lower, so this one may be unstable to a distortion that this supercell can't hold.", "The remaining notes are on the crystal's structure and ground state.", "At its size, the gap in r²SCAN is typically 20 to 40% too narrow, by our tests, and can be under half the real one."]}, "run_times": {"this_property": ["Our DFT code, r²SCAN single point (24 atoms, 24 k-points): 12 s on 4 vCPUs (AMD EPYC).", "Our DFT code, r²SCAN DFPT Γ-point phonons, permittivity and Born charges with their ground state (24 atoms, 54 k-points, 250-point k-mesh for the density and further k-points of its own for the field's response): 8.6 min on 16 vCPUs (AMD EPYC)."]}}